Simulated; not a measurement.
{"series": "Quadrupole couplings: perfect cells of amorphous Ga–Zn oxide (Ga:Zn = 1:1)", "what_changes": "the cell, or the atom", "about": "These values are gathered from the members' own records, and the series may have further members that aren't given here. A pair of members is compared in the methods that have both. The methods disagree on it if two put it in opposite orders, each by more than any stated margin, and it's otherwise too close to tell if one is within that margin. Signs are counted likewise. A percentage is null where the mean size is within the margin. Agreement between methods doesn't show that they're right.", "quantities": [{"quantity": "the mean size of ⁷¹Ga's C_Q over a cell's atoms, in MHz", "methods_and_checks": ["Plane-wave PAW DFT in VASP 6.6.1, with the potentials In_d, Ga_d_GW, Zn, O and H, at 450 eV, in a periodic amorphous cell of about 72 metal atoms, made self-consistent at the one k-point (¼, ¼, ¼). Each run begins with a rough one in PBEsol, which in a charged cell gives a BRMIX warning, as it starts from neutral atoms. Every run is a single point at a structure that r²SCAN relaxed in our DFT code, in a cell that a learned potential had quenched. r²SCAN and LAK are meta-GGAs, and HSE06 is a screened hybrid. A quadrupole coupling, as NMR sees it, is C_Q = eQV_zz/h, where V_zz is the largest principal value in size of the electric field gradient at the nucleus, with the atoms at rest and no spin. η is that tensor's asymmetry, from 0 to 1, and near 1 the sign of C_Q means little. Q is 2.85783 for ²H, −25.58 for ¹⁷O, 772 for ¹¹⁵In, 107 for ⁷¹Ga and 122 for ⁶⁷Zn, in mb (Pyykkö, Mol. Phys. 116, 1328, 2018), the last good to 8%. The cores are frozen, so their polarisation is left out. Semicore r²SCAN frees the s and p shells under the metals' d shells, with their _sv_GW potentials at 520 eV. In, Ga and Zn count as bonded to O within 2.65, 2.35 and 2.5 Å, and to H within 2.45, 2.2 and 2.25, and H to O within 1.3. Against PySCF's r²SCAN with all electrons in 11 small molecules, the gradients at In, Ga and Zn were on average 10 to 12% too small with the usual potentials, and 2 to 4% with semicore ones, which free the next s and p shells. With either they were about 4% too small at O, and 3% too large at H. In four cells of amorphous InGaZnO₄, semicore potentials raised In's by 10%, Ga's by 9% and Zn's by 4%. No value here is corrected for that. In five defects' cells with the usual potentials, a cutoff of 600 eV or four k-points moved an element's in r²SCAN by under 1% on average. No larger cell was tried, and no second code has repeated a film. Against seven measured couplings of Zn, Ga and O in crystalline oxides and hydroxides, r²SCAN's median miss was 20%, which misses our bar of 15%, LAK's 20% and HSE06's 18%. r²SCAN's were 20 to 26% too small at three Ga, 43% at the one Zn, and up to 17% too large at three O. With semicore potentials, which we tried afterwards, its median miss was 18%. We found none at In or H, or in a film."], "members": [{"member": "cell 1", "r²SCAN": 15.8, "LAK": 15.8, "HSE06": 16.5, "semicore r²SCAN": 17.3}, {"member": "cell 2", "r²SCAN": 16.8, "LAK": 16.9, "HSE06": 17.5, "semicore r²SCAN": 18.4}, {"member": "cell 3", "r²SCAN": 16.5, "LAK": 16.5, "HSE06": 17.2, "semicore r²SCAN": 18.1}, {"member": "cell 4", "r²SCAN": 15.8, "LAK": 15.9, "HSE06": 16.5, "semicore r²SCAN": 17.3}, {"member": "cell 5", "r²SCAN": 16.0, "LAK": 16.0, "HSE06": 16.6, "semicore r²SCAN": 17.5}, {"member": "cell 6", "r²SCAN": 15.0, "LAK": 15.0, "HSE06": 15.7, "semicore r²SCAN": 16.3}, {"member": "cell 7", "r²SCAN": 16.6, "LAK": 16.6, "HSE06": 17.2, "semicore r²SCAN": 18.0}, {"member": "cell 8", "r²SCAN": 13.9, "LAK": 14.0, "HSE06": 14.5, "semicore r²SCAN": 15.2}], "agreement": {"margin": 0.2, "all methods": {"on_each_member's_sign": {"agree": 8, "disagree": 0}, "on_each_pair's_order": {"agree": 23, "disagree": 0, "too_close_to_tell": 5}}, "LAK against r²SCAN": {"on_each_member's_sign": {"agree": 8, "disagree": 0}, "on_each_pair's_order": {"agree": 23, "disagree": 0, "too_close_to_tell": 5}, "mean_difference": 0.0375, "mean_absolute_difference_as_percent_of_the_mean_size": 0.2, "mean_absolute_difference_in_changes_between_members_as_percent_of_their_mean_size": 4.9}, "HSE06 against r²SCAN": {"on_each_member's_sign": {"agree": 8, "disagree": 0}, "on_each_pair's_order": {"agree": 23, "disagree": 0, "too_close_to_tell": 5}, "mean_difference": 0.662, "mean_absolute_difference_as_percent_of_the_mean_size": 4.2, "mean_absolute_difference_in_changes_between_members_as_percent_of_their_mean_size": 4.9}, "semicore r²SCAN against r²SCAN": {"on_each_member's_sign": {"agree": 8, "disagree": 0}, "on_each_pair's_order": {"agree": 23, "disagree": 0, "too_close_to_tell": 5}, "mean_difference": 1.46, "mean_absolute_difference_as_percent_of_the_mean_size": 9.3, "mean_absolute_difference_in_changes_between_members_as_percent_of_their_mean_size": 12.7}}}, {"quantity": "the mean size of ⁶⁷Zn's C_Q over a cell's atoms, in MHz", "methods_and_checks": ["Plane-wave PAW DFT in VASP 6.6.1, with the potentials In_d, Ga_d_GW, Zn, O and H, at 450 eV, in a periodic amorphous cell of about 72 metal atoms, made self-consistent at the one k-point (¼, ¼, ¼). Each run begins with a rough one in PBEsol, which in a charged cell gives a BRMIX warning, as it starts from neutral atoms. Every run is a single point at a structure that r²SCAN relaxed in our DFT code, in a cell that a learned potential had quenched. r²SCAN and LAK are meta-GGAs, and HSE06 is a screened hybrid. A quadrupole coupling, as NMR sees it, is C_Q = eQV_zz/h, where V_zz is the largest principal value in size of the electric field gradient at the nucleus, with the atoms at rest and no spin. η is that tensor's asymmetry, from 0 to 1, and near 1 the sign of C_Q means little. Q is 2.85783 for ²H, −25.58 for ¹⁷O, 772 for ¹¹⁵In, 107 for ⁷¹Ga and 122 for ⁶⁷Zn, in mb (Pyykkö, Mol. Phys. 116, 1328, 2018), the last good to 8%. The cores are frozen, so their polarisation is left out. Semicore r²SCAN frees the s and p shells under the metals' d shells, with their _sv_GW potentials at 520 eV. In, Ga and Zn count as bonded to O within 2.65, 2.35 and 2.5 Å, and to H within 2.45, 2.2 and 2.25, and H to O within 1.3. Against PySCF's r²SCAN with all electrons in 11 small molecules, the gradients at In, Ga and Zn were on average 10 to 12% too small with the usual potentials, and 2 to 4% with semicore ones, which free the next s and p shells. With either they were about 4% too small at O, and 3% too large at H. In four cells of amorphous InGaZnO₄, semicore potentials raised In's by 10%, Ga's by 9% and Zn's by 4%. No value here is corrected for that. In five defects' cells with the usual potentials, a cutoff of 600 eV or four k-points moved an element's in r²SCAN by under 1% on average. No larger cell was tried, and no second code has repeated a film. Against seven measured couplings of Zn, Ga and O in crystalline oxides and hydroxides, r²SCAN's median miss was 20%, which misses our bar of 15%, LAK's 20% and HSE06's 18%. r²SCAN's were 20 to 26% too small at three Ga, 43% at the one Zn, and up to 17% too large at three O. With semicore potentials, which we tried afterwards, its median miss was 18%. We found none at In or H, or in a film."], "members": [{"member": "cell 1", "r²SCAN": 20.0, "LAK": 20.3, "HSE06": 20.5, "semicore r²SCAN": 20.7}, {"member": "cell 2", "r²SCAN": 22.4, "LAK": 22.8, "HSE06": 23.1, "semicore r²SCAN": 23.4}, {"member": "cell 3", "r²SCAN": 23.1, "LAK": 23.4, "HSE06": 23.8, "semicore r²SCAN": 23.9}, {"member": "cell 4", "r²SCAN": 21.4, "LAK": 21.7, "HSE06": 22.0, "semicore r²SCAN": 22.2}, {"member": "cell 5", "r²SCAN": 23.5, "LAK": 23.9, "HSE06": 24.0, "semicore r²SCAN": 24.5}, {"member": "cell 6", "r²SCAN": 20.9, "LAK": 21.2, "HSE06": 21.5, "semicore r²SCAN": 21.7}, {"member": "cell 7", "r²SCAN": 22.2, "LAK": 22.5, "HSE06": 22.6, "semicore r²SCAN": 22.8}, {"member": "cell 8", "r²SCAN": 21.2, "LAK": 21.5, "HSE06": 21.7, "semicore r²SCAN": 21.9}], "agreement": {"margin": 0.2, "all methods": {"on_each_member's_sign": {"agree": 8, "disagree": 0}, "on_each_pair's_order": {"agree": 24, "disagree": 0, "too_close_to_tell": 4}}, "LAK against r²SCAN": {"on_each_member's_sign": {"agree": 8, "disagree": 0}, "on_each_pair's_order": {"agree": 26, "disagree": 0, "too_close_to_tell": 2}, "mean_difference": 0.325, "mean_absolute_difference_as_percent_of_the_mean_size": 1.5, "mean_absolute_difference_in_changes_between_members_as_percent_of_their_mean_size": 3.0}, "HSE06 against r²SCAN": {"on_each_member's_sign": {"agree": 8, "disagree": 0}, "on_each_pair's_order": {"agree": 24, "disagree": 0, "too_close_to_tell": 4}, "mean_difference": 0.563, "mean_absolute_difference_as_percent_of_the_mean_size": 2.6, "mean_absolute_difference_in_changes_between_members_as_percent_of_their_mean_size": 8.8}, "semicore r²SCAN against r²SCAN": {"on_each_member's_sign": {"agree": 8, "disagree": 0}, "on_each_pair's_order": {"agree": 25, "disagree": 0, "too_close_to_tell": 3}, "mean_difference": 0.8, "mean_absolute_difference_as_percent_of_the_mean_size": 3.7, "mean_absolute_difference_in_changes_between_members_as_percent_of_their_mean_size": 11.5}}}, {"quantity": "the mean size of ¹⁷O's C_Q over a cell's atoms, in MHz", "methods_and_checks": ["Plane-wave PAW DFT in VASP 6.6.1, with the potentials In_d, Ga_d_GW, Zn, O and H, at 450 eV, in a periodic amorphous cell of about 72 metal atoms, made self-consistent at the one k-point (¼, ¼, ¼). Each run begins with a rough one in PBEsol, which in a charged cell gives a BRMIX warning, as it starts from neutral atoms. Every run is a single point at a structure that r²SCAN relaxed in our DFT code, in a cell that a learned potential had quenched. r²SCAN and LAK are meta-GGAs, and HSE06 is a screened hybrid. A quadrupole coupling, as NMR sees it, is C_Q = eQV_zz/h, where V_zz is the largest principal value in size of the electric field gradient at the nucleus, with the atoms at rest and no spin. η is that tensor's asymmetry, from 0 to 1, and near 1 the sign of C_Q means little. Q is 2.85783 for ²H, −25.58 for ¹⁷O, 772 for ¹¹⁵In, 107 for ⁷¹Ga and 122 for ⁶⁷Zn, in mb (Pyykkö, Mol. Phys. 116, 1328, 2018), the last good to 8%. The cores are frozen, so their polarisation is left out. Semicore r²SCAN frees the s and p shells under the metals' d shells, with their _sv_GW potentials at 520 eV. In, Ga and Zn count as bonded to O within 2.65, 2.35 and 2.5 Å, and to H within 2.45, 2.2 and 2.25, and H to O within 1.3. Against PySCF's r²SCAN with all electrons in 11 small molecules, the gradients at In, Ga and Zn were on average 10 to 12% too small with the usual potentials, and 2 to 4% with semicore ones, which free the next s and p shells. With either they were about 4% too small at O, and 3% too large at H. In four cells of amorphous InGaZnO₄, semicore potentials raised In's by 10%, Ga's by 9% and Zn's by 4%. No value here is corrected for that. In five defects' cells with the usual potentials, a cutoff of 600 eV or four k-points moved an element's in r²SCAN by under 1% on average. No larger cell was tried, and no second code has repeated a film. Against seven measured couplings of Zn, Ga and O in crystalline oxides and hydroxides, r²SCAN's median miss was 20%, which misses our bar of 15%, LAK's 20% and HSE06's 18%. r²SCAN's were 20 to 26% too small at three Ga, 43% at the one Zn, and up to 17% too large at three O. With semicore potentials, which we tried afterwards, its median miss was 18%. We found none at In or H, or in a film."], "members": [{"member": "cell 1", "r²SCAN": 4.22, "LAK": 3.97, "HSE06": 4.37, "semicore r²SCAN": 4.23}, {"member": "cell 2", "r²SCAN": 4.23, "LAK": 3.99, "HSE06": 4.37, "semicore r²SCAN": 4.24}, {"member": "cell 3", "r²SCAN": 4.23, "LAK": 3.95, "HSE06": 4.38, "semicore r²SCAN": 4.24}, {"member": "cell 4", "r²SCAN": 4.13, "LAK": 3.87, "HSE06": 4.28, "semicore r²SCAN": 4.14}, {"member": "cell 5", "r²SCAN": 4.35, "LAK": 4.07, "HSE06": 4.51, "semicore r²SCAN": 4.36}, {"member": "cell 6", "r²SCAN": 4.32, "LAK": 4.05, "HSE06": 4.47, "semicore r²SCAN": 4.33}, {"member": "cell 7", "r²SCAN": 4.07, "LAK": 3.82, "HSE06": 4.22, "semicore r²SCAN": 4.08}, {"member": "cell 8", "r²SCAN": 4.2, "LAK": 3.93, "HSE06": 4.35, "semicore r²SCAN": 4.21}], "agreement": {"margin": 0.02, "all methods": {"on_each_member's_sign": {"agree": 8, "disagree": 0}, "on_each_pair's_order": {"agree": 21, "disagree": 0, "too_close_to_tell": 7}}, "LAK against r²SCAN": {"on_each_member's_sign": {"agree": 8, "disagree": 0}, "on_each_pair's_order": {"agree": 22, "disagree": 0, "too_close_to_tell": 6}, "mean_difference": -0.263, "mean_absolute_difference_as_percent_of_the_mean_size": 6.2, "mean_absolute_difference_in_changes_between_members_as_percent_of_their_mean_size": 16.6}, "HSE06 against r²SCAN": {"on_each_member's_sign": {"agree": 8, "disagree": 0}, "on_each_pair's_order": {"agree": 23, "disagree": 0, "too_close_to_tell": 5}, "mean_difference": 0.15, "mean_absolute_difference_as_percent_of_the_mean_size": 3.6, "mean_absolute_difference_in_changes_between_members_as_percent_of_their_mean_size": 4.7}, "semicore r²SCAN against r²SCAN": {"on_each_member's_sign": {"agree": 8, "disagree": 0}, "on_each_pair's_order": {"agree": 24, "disagree": 0, "too_close_to_tell": 4}, "mean_difference": 0.01, "mean_absolute_difference_as_percent_of_the_mean_size": 0.2, "mean_absolute_difference_in_changes_between_members_as_percent_of_their_mean_size": 0.0}}}]}